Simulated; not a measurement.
{"material": "amorphous SiO₂/largely crystalline HfO₂ with an oxide layer of 50% Ce and 50% Te", "family": "dipole layers between amorphous silica and largely crystalline hafnia", "design": {"dopant": "Ce", "codopant": "Te", "share": 50}, "added_cations_1e14_per_cm2": {"Ce": 3.63, "Te": 3.63}, "method": "Learned potentials made this structure. NEP89 quenched the two films, and PET-MAD relaxed them, and then, with every mass set to 25 u, melted the middle of the stack at 5000 K, held it at 3200 K for 4.5 ps, cooled it to 1400 K in 9 ps and then to 100 K, and relaxed it. r²SCAN at 500 eV (PAW, Γ point, dipole correction) then relaxed it for up to 12 steps, towards 0.12 eV/Å. Atoms tagged 0 stayed where the potentials put them, and those tagged 2 moved as one body. The undoped stacks' and crystalline oxides' values were calculated beforehand in the DFT code, with the same PAW files. A threshold shift is the vacuum step of a blank, which is the same stack with a layer of HfO₂, less this stack's.", "check_against_measurements": "This method missed its check: for six elements, differences between mean shifts were 0.32 V off, where 0.25 was allowed and predicting no change gives 0.44. That supports a large change's direction, and not its size. The other quantities are unchecked. No measured shift was compared for Ce. No measured shift was compared for Te.", "limits": "There is no silicon channel, gate metal or fixed charge, and the layer was put at the interface by hand. The potentials have no explicit long-range electrostatics. PET-MAD's energies favour large dipoles more than r²SCAN's do, so it probably exaggerates differences between layers. The slab's free faces can set its gap. The melt's height is fixed by an assumed volume for each oxide, which the added thickness mostly repeats.", "note": "This is one small glass. Its step scatters from glass to glass by 0.6 to 1.2 V, depending on the layer, so only the mean of many is a prediction. A state's shares are as the DFT code divides it among the atoms, and another division would give other shares.", "zero_of_the_shifts": "The blank only adds HfO₂ to HfO₂, which should shift nothing, yet its vacuum step lies 0.26 ± 0.05 V from that of the stack with no layer, for an unknown cause. So the zero of these shifts is unsure by about that much, and those from the blank were mostly more negative than the measured ones.", "threshold_shift_of_all_cells_V": {"mean": -0.607, "standard_error": 0.07, "cells": 121, "mean_from_the_stack_with_no_layer": -0.352}, "r2SCAN": {"vacuum_step_hafnia_less_silica_eV": 0.022, "slab_gap_eV": 1.101, "highest_filled_state_shares": {"O": 0.95, "Si": 0.0, "Hf": 0.05, "Ce": 0.0, "Te": 0.0}, "lowest_empty_state_shares": {"O": 0.04, "Si": 0.0, "Hf": 0.0, "Ce": 0.96, "Te": 0.0}, "threshold_shift_V": -1.649, "largest_force_left_eV_per_angstrom": 1.081, "dopants": {"Ce": {"effective_coordination_number": 4.75, "oxygen_bond_angstrom": 2.219, "share_of_its_oxygens_on_Si": 0.26, "share_of_its_oxygens_on_Hf": 0.53}, "Te": {"effective_coordination_number": 3.39, "oxygen_bond_angstrom": 1.933, "share_of_its_oxygens_on_Si": 0.5, "share_of_its_oxygens_on_Hf": 0.14}}, "Si_O_Si_bridges": 41, "oxygens_on_one_Si": 14, "O_O_bonds": 0}, "structure_from_the_learned_potentials": {"cell_angstrom": [10.5, 10.5, 30.0], "elements": "O O O Si O Si Si Si O O O O O O Si O Si Si O O O O O O Si O Si O O Si Si Si O Si O O O Si Si O O O O O O O O Si O O O Si O Si O O O O O O Si O Si O Si O Si O Si O Si O O O O O O O Hf O O O O O O Hf Hf Hf O Hf O Hf O O Hf O O O O O O O O O O Hf O O Hf O O O O Hf O Hf Hf O O O O Hf O Hf O O Hf O O O Hf Hf O O Hf Hf Hf Hf O Hf Hf O O Hf O Ce O O O Te O O O Ce Ce O O O O O Te O Ce O Te Te O O", "tags": "101000111111111001111000110001010101111100111011101011100000001001110000112112112122122211111222121211211222112211112222212112211111212222212221111111111111111111111111", "positions_angstrom": [[7.14, 0.236, 11.678], [4.009, 0.845, 5.863], [9.821, 0.408, 11.62], [4.506, 9.771, 5.978], [3.148, 3.468, 6.331], [2.521, 4.906, 6.927], [3.274, 5.124, 9.877], [9.326, 2.92, 9.348], [6.592, 3.77, 12.435], [1.937, 5.88, 10.325], [2.695, 8.366, 11.121], [9.187, 10.359, 15.453], [3.128, 6.11, 14.703], [1.308, 6.684, 12.708], [5.822, 4.199, 13.852], [4.399, 2.02, 8.223], [7.486, 9.611, 6.17], [4.613, 2.627, 9.712], [4.393, 9.769, 15.942], [4.471, 9.991, 12.175], [4.894, 1.548, 10.859], [7.993, 0.663, 6.028], [10.472, 0.589, 6.413], [8.596, 8.468, 5.755], [5.597, 0.149, 11.195], [5.943, 3.54, 9.731], [9.773, 7.464, 6.311], [3.448, 8.718, 5.267], [9.188, 4.302, 8.441], [4.415, 1.164, 19.799], [3.411, 1.947, 6.926], [0.614, 2.586, 14.022], [0.634, 7.739, 5.422], [2.836, 9.755, 11.968], [2.069, 1.305, 7.584], [8.356, 7.95, 20.663], [0.853, 2.437, 12.433], [8.539, 9.892, 11.461], [0.594, 1.369, 11.242], [8.365, 3.206, 10.613], [2.666, 6.396, 6.219], [0.243, 10.16, 8.808], [8.68, 9.177, 9.98], [3.355, 3.538, 10.244], [1.957, 0.434, 11.215], [9.349, 5.873, 6.238], [5.679, 9.831, 9.843], [1.528, 7.203, 11.208], [0.288, 7.88, 10.416], [8.902, 1.745, 8.307], [2.433, 9.484, 13.498], [9.834, 4.478, 6.952], [4.502, 5.872, 10.634], [6.988, 4.014, 10.884], [0.233, 2.34, 9.972], [1.863, 9.152, 7.107], [10.144, 7.732, 7.888], [6.03, 9.548, 5.397], [9.42, 3.087, 6.147], [0.948, 4.583, 7.101], [9.185, 1.55, 6.706], [3.348, 5.159, 8.284], [5.887, 6.68, 10.385], [7.209, 9.273, 7.732], [2.166, 7.961, 5.993], [9.612, 2.856, 14.435], [10.074, 8.711, 9.232], [7.125, 5.616, 10.524], [1.078, 0.036, 7.469], [4.611, 9.432, 7.576], [5.838, 8.989, 8.53], [5.655, 7.423, 8.919], [6.141, 9.064, 18.761], [3.249, 6.071, 18.907], [1.678, 4.375, 24.681], [6.102, 3.12, 18.766], [8.594, 6.067, 19.052], [4.117, 0.866, 24.73], [9.939, 0.887, 19.406], [0.576, 4.429, 21.064], [1.713, 2.628, 22.724], [7.006, 1.137, 16.729], [1.677, 0.875, 24.677], [6.93, 7.87, 24.681], [8.378, 4.329, 20.774], [5.555, 4.369, 23.207], [0.306, 4.372, 23.205], [8.223, 6.118, 24.305], [3.134, 0.646, 20.67], [7.293, 2.664, 20.487], [4.138, 7.225, 16.837], [1.85, 6.151, 20.608], [5.79, 7.971, 21.048], [4.12, 4.368, 24.731], [5.554, 0.867, 23.208], [9.367, 0.871, 24.733], [4.334, 4.379, 17.281], [1.715, 9.62, 22.723], [10.453, 1.116, 17.428], [9.37, 4.37, 24.731], [0.646, 0.871, 21.077], [0.562, 7.834, 21.063], [9.686, 2.623, 22.915], [0.552, 9.55, 19.115], [9.783, 4.14, 17.208], [8.221, 9.618, 24.306], [9.691, 9.623, 22.917], [4.438, 2.618, 22.918], [7.192, 9.598, 20.481], [3.098, 4.527, 20.878], [6.965, 6.12, 22.722], [9.689, 6.12, 22.912], [8.704, 2.54, 18.966], [4.642, 4.492, 19.484], [4.72, 0.802, 18.271], [9.845, 4.407, 19.211], [8.22, 2.62, 24.308], [4.439, 9.617, 22.915], [6.966, 9.614, 22.724], [6.929, 4.372, 24.678], [1.679, 7.869, 24.675], [5.417, 2.417, 16.894], [1.716, 6.117, 22.719], [9.707, 7.836, 19.088], [0.586, 6.195, 19.009], [4.44, 6.118, 22.915], [0.304, 0.874, 23.208], [5.707, 0.974, 20.801], [4.236, 3.858, 13.614], [5.869, 4.331, 21.09], [1.932, 9.44, 20.559], [1.992, 2.722, 20.704], [9.371, 7.868, 24.727], [1.578, 3.855, 14.48], [0.306, 7.869, 23.203], [5.558, 7.867, 23.208], [2.97, 6.117, 24.303], [2.969, 2.619, 24.306], [4.119, 7.867, 24.731], [7.275, 6.13, 20.585], [2.971, 9.616, 24.305], [6.963, 2.618, 22.725], [6.926, 0.869, 24.678], [4.577, 7.861, 19.267], [5.813, 6.155, 19.189], [7.559, 9.467, 16.845], [6.526, 8.368, 14.476], [1.445, 9.263, 15.982], [3.144, 9.271, 18.762], [7.369, 7.235, 13.229], [8.559, 9.856, 18.912], [3.581, 1.884, 16.284], [3.721, 2.634, 19.562], [9.044, 2.374, 16.501], [4.135, 8.352, 14.698], [8.275, 0.885, 20.84], [1.117, 1.178, 14.757], [6.173, 7.656, 11.698], [0.782, 2.733, 19.207], [5.988, 5.833, 13.918], [3.014, 5.718, 16.932], [8.581, 8.776, 12.622], [2.642, 0.296, 17.142], [3.146, 7.78, 20.792], [2.629, 4.942, 13.285], [0.324, 9.868, 14.587], [8.911, 8.017, 17.194], [6.244, 3.392, 15.208]]}, "structure_after_r2SCAN": {"cell_angstrom": [10.5, 10.5, 30.0], "elements": "O O O Si O Si Si Si O O O O O O Si O Si Si O O O O O O Si O Si O O Si Si Si O Si O O O Si Si O O O O O O O O Si O O O Si O Si O O O O O O Si O Si O Si O Si O Si O Si O O O O O O O Hf O O O O O O Hf Hf Hf O Hf O Hf O O Hf O O O O O O O O O O Hf O O Hf O O O O Hf O Hf Hf O O O O Hf O Hf O O Hf O O O Hf Hf O O Hf Hf Hf Hf O Hf Hf O O Hf O Ce O O O Te O O O Ce Ce O O O O O Te O Ce O Te Te O O", "tags": "101000111111111001111000110001010101111100111011101011100000001001110000112112112122122211111222121211211222112211112222212112211111212222212221111111111111111111111111", "positions_angstrom": [[7.064, 0.189, 11.678], [4.009, 0.845, 5.863], [9.692, 0.461, 11.562], [4.506, 9.771, 5.978], [3.148, 3.468, 6.331], [2.521, 4.906, 6.927], [3.268, 5.16, 9.884], [9.3, 2.925, 9.362], [6.461, 3.969, 12.39], [1.97, 5.974, 10.356], [2.552, 8.402, 11.4], [8.582, 10.43, 14.818], [2.867, 6.155, 14.504], [0.989, 6.646, 12.672], [5.493, 4.521, 13.631], [4.399, 2.02, 8.223], [7.486, 9.611, 6.17], [4.578, 2.644, 9.714], [4.711, 9.689, 15.624], [4.399, 9.984, 12.167], [4.858, 1.564, 10.864], [7.993, 0.663, 6.028], [10.472, 0.589, 6.413], [8.596, 8.468, 5.755], [5.522, 0.14, 11.189], [5.907, 3.56, 9.704], [9.773, 7.464, 6.311], [3.448, 8.718, 5.267], [9.188, 4.302, 8.441], [3.518, 1.761, 19.464], [3.411, 1.947, 6.926], [0.245, 2.724, 14.125], [0.634, 7.739, 5.422], [2.74, 9.828, 12.186], [2.069, 1.305, 7.584], [7.459, 8.511, 20.465], [0.602, 2.484, 12.549], [8.47, 9.904, 11.385], [0.484, 1.428, 11.338], [8.304, 3.205, 10.61], [2.666, 6.396, 6.219], [0.243, 10.16, 8.808], [8.622, 9.215, 9.898], [3.322, 3.565, 10.226], [1.844, 0.485, 11.425], [9.349, 5.873, 6.238], [5.624, 9.861, 9.814], [1.404, 7.237, 11.249], [0.238, 7.914, 10.378], [8.902, 1.745, 8.307], [2.514, 9.604, 13.762], [9.834, 4.478, 6.952], [4.519, 5.885, 10.624], [6.947, 4.061, 10.847], [0.207, 2.38, 10.02], [1.863, 9.152, 7.107], [10.144, 7.732, 7.888], [6.03, 9.548, 5.397], [9.42, 3.087, 6.147], [0.948, 4.583, 7.101], [9.185, 1.55, 6.706], [3.348, 5.159, 8.284], [5.898, 6.682, 10.345], [7.209, 9.273, 7.732], [2.166, 7.961, 5.993], [9.242, 3.121, 14.357], [10.032, 8.735, 9.204], [7.146, 5.638, 10.44], [1.078, 0.036, 7.469], [4.611, 9.432, 7.576], [5.838, 8.989, 8.53], [5.655, 7.423, 8.919], [5.254, 9.725, 18.528], [2.397, 6.666, 18.533], [0.782, 4.995, 24.369], [5.218, 3.72, 18.48], [7.729, 6.682, 18.787], [3.221, 1.486, 24.419], [8.971, 1.49, 19.085], [-0.294, 4.974, 20.713], [0.818, 3.249, 22.413], [6.176, 1.77, 16.425], [0.781, 1.495, 24.366], [6.034, 8.49, 24.37], [7.495, 4.966, 20.549], [4.659, 4.989, 22.896], [-0.589, 4.992, 22.894], [7.327, 6.738, 23.994], [2.264, 1.202, 20.326], [6.391, 3.307, 20.206], [3.319, 7.769, 16.476], [1.016, 6.765, 20.308], [4.904, 8.544, 20.768], [3.224, 4.988, 24.42], [4.659, 1.488, 22.897], [8.472, 1.491, 24.422], [3.337, 4.85, 16.926], [0.82, 10.24, 22.412], [8.714, 1.395, 17.016], [8.475, 4.99, 24.419], [-0.245, 1.506, 20.767], [-0.31, 8.456, 20.751], [8.79, 3.243, 22.604], [-0.327, 10.204, 18.828], [9.01, 4.888, 16.945], [7.325, 10.238, 23.995], [8.795, 10.243, 22.606], [3.542, 3.238, 22.606], [6.298, 10.188, 20.233], [2.209, 5.122, 20.533], [6.069, 6.741, 22.41], [8.793, 6.741, 22.6], [7.819, 3.268, 18.697], [3.747, 5.066, 19.156], [3.844, 1.448, 17.917], [8.967, 5.053, 18.98], [7.324, 3.24, 23.997], [3.544, 10.237, 22.604], [6.07, 10.235, 22.413], [6.034, 4.992, 24.366], [0.783, 8.489, 24.363], [4.634, 2.974, 16.582], [0.82, 6.737, 22.407], [8.87, 8.444, 18.905], [-0.257, 6.79, 18.75], [3.544, 6.738, 22.604], [-0.592, 1.494, 22.896], [4.808, 1.596, 20.472], [3.985, 4.022, 13.305], [4.962, 4.946, 20.774], [1.034, 10.072, 20.239], [1.044, 3.276, 20.346], [8.475, 8.488, 24.416], [1.238, 3.991, 14.55], [-0.589, 8.489, 22.891], [4.662, 8.487, 22.897], [2.075, 6.737, 23.992], [2.074, 3.24, 23.995], [3.224, 8.487, 24.42], [6.394, 6.731, 20.312], [2.075, 10.237, 23.994], [6.067, 3.238, 22.414], [6.031, 1.489, 24.366], [3.783, 8.442, 19.015], [4.948, 6.738, 18.871], [7.117, 10.236, 16.578], [6.572, 8.472, 14.208], [0.668, 9.414, 16.038], [2.363, 9.817, 18.354], [7.392, 7.279, 13.069], [7.711, 10.325, 18.781], [3.297, 1.904, 15.479], [2.815, 3.222, 19.262], [8.05, 3.273, 16.236], [4.335, 8.191, 14.406], [7.39, 1.526, 20.498], [0.643, 1.334, 14.913], [6.248, 7.747, 11.544], [-0.136, 3.19, 18.783], [5.606, 6.168, 13.558], [2.141, 6.292, 16.581], [8.636, 8.706, 12.455], [2.689, 0.141, 16.361], [2.265, 8.41, 20.456], [2.233, 4.932, 13.202], [-0.152, 10.031, 14.512], [8.274, 8.623, 16.97], [5.892, 4.008, 15.112]]}, "run_times": ["melt and quench of 2 cells with the learned potential PET-MAD, 64 runs (168 atoms): 3,313 to 7,117 s each on 4 vCPUs (AMD EPYC).", "r²SCAN relaxation, 127 runs (168 atoms): 425 to 18,325 s each on 16 vCPUs (AMD EPYC, Intel Xeon).", "HSE06 single point, 4 runs (168 atoms): 764 to 3,109 s each on 16 vCPUs (AMD EPYC, Intel Xeon)."]}